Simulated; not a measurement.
{"material": "amorphous Sb₄₃Ge₂₂Te₃₅", "family": "selector and phase-change alloys", "design": {"base": "Sb", "second": "Ge", "second_percent": 22, "third": "Te", "third_percent": 35, "fourth": null, "fourth_percent": 0}, "nominal_atomic_percent": {"Ge": 22.0, "Sb": 43.0, "Te": 35.0}, "method": "One cell of this glass, which learned potentials quenched from the melt and DFT then relaxed. One cell's values scatter about the glass's. The melts were cooled under a load, which was chosen to bring six trial glasses near their measured densities. So fast a quench leaves more disorder than a real glass has, and the composition may really crystallise or unmix. The cells were relaxed in r²SCAN+rVV10 at one k-point, without spin, first by VASP and then more tightly by our DFT code, which moved this cell's atoms by up to 0.80 Å. The density, the neighbours, the spectrum and HSE06's levels are our DFT code's, of the cells as it left them. The moduli, the formation energy and any dielectric constant are VASP's, of the cells as VASP had left them. A cell counts as relaxed if no force is over 0.15 eV/Å. A learned potential proposes how the ions follow a strain or a field, and directions in which it slides are pinned. That can leave one cell's modulus a fifth too high. The moduli are Voigt's averages, an upper bound. Neighbours are counted within 0.4 Å of the sum of their covalent radii but not across four-membered rings, and their means are over the atoms. The mean bond length averages each kind of bond's median. The formation energy is from the elements' crystals and molecules, whose runs had their own cutoff and k-meshes, with no correction. The electrons' responses are plain r²SCAN's. The spectrum is our DFT code's, of independent electrons on a 2×2×2 mesh, with the empty bands raised by HSE06's shift. Tauc's line is fitted where α is 100,000 to 400,000 per cm. The index is at 1550 nm, from that spectrum alone. The index leaves out the defects' absorption, below the Tauc gap or under 0.25 eV in r²SCAN. A nearly gapless cell's index can be a fifth from the others'. In plain r²SCAN this cell's gap is 0.60 eV at Γ, but 0.41 eV on the spectrum's mesh, so a gap at Γ overstates its band gap.", "check_against_measurements": {"summary": "Against measurements on chalcogenide films and glasses, this method's mean error, and its root-mean-square error in a change, were: density 3% low and 4% (32 cases, and 1 with no value); Young's modulus 14% low and 20% (32 cases); index 7% high and 11% (18 cases); dielectric constant κ 4% high and 24% (8 cases, and 2 with no value); Tauc gap 22% low and 29% (27 cases). Over amorphous materials of all sorts, they were 1% high and 2% for 50 bond lengths, and 1% high and 13% for 53 coordination numbers. Between like materials the Tauc gap did no better than predicting no change. There were too few cases to judge dielectric constant κ. No formation energy or thermal conductivity was compared. The check didn't have our DFT code's relaxation, spectra and levels, so the errors with those are untested.", "properties": {"density": {"bar": "met", "least_change_taken_as_resolved": "10%"}, "Young's modulus": {"bar": "missed, with an error in a change of 20%, against a bar of 13% and 44% for predicting no change", "least_change_taken_as_resolved": "22%"}, "refractive index": {"bar": "missed, with an error in a change of 11%, against a bar of 3.5% and 22% for predicting no change", "least_change_taken_as_resolved": "13%"}, "mean bond length": {"bar": "missed, with an error in a change of 2.7% among films, against a bar of 2% and 22% for predicting no change", "least_change_taken_as_resolved": "4%"}, "mean coordination number": {"bar": "missed, with an error in a change of 13% (15% among films), against a bar of 10% and 69% for predicting no change", "least_change_taken_as_resolved": "17%"}}, "failed": {"Tauc gap, between like materials": "an error in a change of 29%, against a bar of 9% and 24% for predicting no change"}}, "atoms_in_the_cell": {"Ge": 22, "Sb": 42, "Te": 34}, "density_g_per_cm3": 5.695, "mean_coordination": 3.0, "mean_bond_length_angstrom": 2.76, "formation_energy_ev_per_atom": 0.075, "refractive_index": 5.131, "tauc_gap_ev": 0.547, "hse06_gap_between_levels_at_gamma_ev": 0.815, "failures": ["It gave no response to a field. As VASP had left it, its gap in r²SCAN is under 0.25 eV, which is too narrow for a finite field.", "It gave no elastic constants. The learned potential, which proposes the ions' moves, kept sliding into other minima."], "structure_from_the_learned_potential": {"cubic_cell_side_angstrom": 14.54, "positions_angstrom": {"Ge": [[10.174, 14.195, 2.519], [7.667, 5.948, 12.41], [8.223, 14.369, 11.481], [14.22, 1.869, 8.258], [11.981, 1.306, 7.361], [10.516, 0.554, 11.03], [10.717, 2.239, 9.253], [1.83, 2.275, 5.251], [13.29, 12.699, 12.189], [9.568, 0.396, 0.227], [2.196, 0.521, 14.405], [7.236, 13.594, 9.384], [10.036, 0.961, 4.629], [14.252, 7.484, 7.735], [1.944, 13.457, 7.131], [10.562, 10.891, 1.014], [11.305, 1.225, 13.272], [4.262, 2.073, 12.378], [13.443, 0.142, 13.597], [9.036, 3.961, 11.976], [4.513, 6.715, 4.041], [5.343, 8.081, 0.321]], "Sb": [[7.412, 9.413, 10.244], [9.742, 7.543, 6.958], [4.019, 8.075, 12.153], [12.23, 9.772, 4.873], [9.45, 7.86, 13.024], [5.605, 6.026, 10.593], [11.528, 3.837, 13.348], [2.894, 10.26, 4.546], [13.724, 2.396, 2.07], [8.964, 6.77, 1.201], [14.455, 3.89, 14.299], [4.593, 0.337, 3.109], [4.622, 13.418, 9.398], [8.233, 1.008, 7.9], [7.031, 2.091, 12.215], [6.196, 13.67, 1.065], [14.253, 9.019, 11.587], [9.242, 4.454, 9.328], [0.613, 3.959, 6.949], [4.274, 8.836, 7.909], [10.089, 4.06, 1.263], [1.668, 3.568, 2.919], [1.241, 0.108, 9.49], [7.356, 1.768, 0.683], [2.611, 12.764, 3.004], [3.665, 1.773, 9.683], [0.638, 7.11, 3.275], [12.327, 4.829, 2.807], [6.979, 4.078, 5.873], [6.793, 8.066, 4.623], [13.403, 6.857, 0.964], [0.755, 1.751, 12.523], [7.406, 1.234, 5.099], [3.628, 2.28, 1.198], [1.818, 10.796, 7.187], [12.155, 6.402, 9.297], [2.97, 4.391, 8.597], [0.874, 11.035, 0.099], [4.542, 13.639, 6.503], [6.69, 3.041, 9.194], [0.297, 13.833, 1.229], [1.407, 5.085, 10.926]], "Te": [[13.639, 10.178, 7.822], [8.741, 12.782, 13.482], [8.578, 11.501, 8.754], [4.131, 1.956, 6.485], [3.601, 11.124, 0.833], [3.135, 6.939, 1.811], [8.108, 12.769, 3.18], [12.096, 12.416, 2.642], [6.938, 9.339, 2.11], [7.283, 9.636, 13.308], [12.035, 13.224, 9.965], [12.759, 6.624, 12.012], [0.31, 9.917, 3.13], [8.686, 5.807, 4.343], [10.726, 8.874, 9.339], [3.627, 5.141, 12.758], [11.466, 3.042, 5.464], [4.198, 13.993, 13.084], [1.223, 11.893, 11.832], [1.281, 8.168, 13.781], [2.76, 7.101, 5.946], [12.517, 7.012, 5.654], [6.787, 7.27, 8.018], [0.565, 14.495, 5.151], [12.154, 10.555, 13.263], [6.472, 5.541, 0.206], [5.507, 10.625, 6.11], [4.807, 10.58, 10.428], [9.384, 9.902, 5.474], [10.977, 13.674, 6.32], [13.07, 3.223, 10.193], [5.066, 4.208, 3.796], [1.946, 7.742, 10.009], [11.347, 8.538, 2.245]]}}, "structure_relaxed_by_dft": {"cubic_cell_side_angstrom": 14.77, "positions_angstrom": {"Ge": [[10.546, 14.301, 2.524], [7.584, 5.924, 12.756], [8.361, 14.71, 11.838], [14.324, 1.886, 8.451], [12.026, 1.358, 7.607], [10.637, 0.714, 11.307], [10.364, 2.115, 9.295], [1.85, 2.262, 5.414], [13.345, 12.931, 12.401], [9.782, 0.502, 0.395], [2.156, 0.614, 14.74], [7.366, 13.959, 9.75], [10.368, 0.952, 4.576], [14.587, 7.817, 7.762], [2.006, 13.601, 7.225], [10.843, 11.008, 0.75], [11.482, 1.371, 13.569], [4.3, 1.926, 12.16], [13.577, 0.133, 13.859], [9.097, 3.998, 12.195], [4.78, 6.752, 4.215], [5.349, 7.761, 0.657]], "Sb": [[7.208, 9.844, 10.146], [9.796, 7.729, 7.166], [4.402, 8.694, 13.087], [12.462, 9.993, 4.956], [9.455, 7.807, 12.901], [5.241, 6.399, 11.459], [11.857, 3.991, 13.443], [2.965, 10.441, 4.618], [13.879, 2.457, 2.203], [9.166, 6.982, 0.967], [14.61, 3.849, 14.586], [4.591, 0.174, 3.357], [4.755, 13.65, 9.649], [8.021, 1.214, 8.151], [7.019, 2.151, 12.491], [6.356, 13.844, 1.324], [0.178, 9.019, 11.689], [9.439, 4.623, 9.597], [0.52, 3.905, 7.051], [4.687, 8.579, 7.918], [10.255, 4.253, 1.023], [1.629, 3.575, 3.109], [1.277, 0.106, 9.521], [7.565, 1.729, 1.274], [2.57, 12.922, 3.063], [3.613, 1.831, 9.395], [0.363, 7.275, 3.583], [12.36, 4.871, 2.824], [7.638, 4.006, 5.513], [7.046, 8.245, 4.499], [13.59, 6.905, 1.161], [0.7, 1.755, 12.797], [7.746, 1.366, 4.261], [3.606, 2.207, 1.514], [1.851, 10.941, 7.297], [12.456, 6.741, 9.29], [2.746, 4.455, 8.763], [0.839, 11.318, 0.015], [4.646, 13.725, 6.704], [6.876, 3.309, 9.738], [0.238, 13.997, 1.229], [1.22, 4.903, 11.194]], "Te": [[13.84, 10.515, 7.687], [8.914, 13.142, 13.879], [8.54, 11.882, 8.801], [4.262, 1.861, 6.491], [3.538, 11.426, 0.803], [3.297, 6.992, 2.07], [8.466, 12.902, 3.291], [12.375, 12.458, 2.476], [6.84, 9.523, 1.876], [7.569, 9.917, 12.966], [12.042, 13.516, 10.226], [13.17, 6.831, 12.014], [0.324, 10.041, 3.246], [8.934, 6.053, 4.052], [10.797, 9.058, 9.444], [3.765, 4.591, 13.072], [11.619, 3.048, 5.63], [4.34, 14.393, 13.605], [1.125, 12.327, 12.089], [1.669, 8.054, 13.909], [2.961, 7.285, 6.035], [12.813, 7.201, 5.512], [6.915, 6.841, 7.436], [0.638, 14.694, 5.274], [12.412, 10.641, 13.324], [6.64, 5.445, 0.471], [5.532, 10.708, 6.271], [4.66, 11.048, 10.588], [9.624, 10.053, 5.641], [11.021, 13.98, 6.449], [13.335, 3.434, 10.28], [5.28, 4.222, 4.026], [1.894, 7.467, 10.03], [11.525, 8.648, 2.097]]}}, "structure_as_vasp_had_left_it": {"cubic_cell_side_angstrom": 14.744, "positions_angstrom": {"Ge": [[10.391, 14.356, 2.562], [7.771, 5.912, 12.703], [8.389, 14.611, 11.737], [14.401, 1.862, 8.453], [12.145, 1.292, 7.569], [10.661, 0.646, 11.273], [10.811, 2.267, 9.43], [1.981, 2.298, 5.443], [13.353, 12.933, 12.38], [9.742, 0.473, 0.331], [2.182, 0.661, 14.613], [7.426, 13.869, 9.6], [10.307, 0.921, 4.702], [14.601, 7.77, 7.722], [2.029, 13.587, 7.258], [10.771, 11.094, 0.875], [11.465, 1.345, 13.533], [4.373, 2.099, 12.498], [13.6, 0.201, 13.77], [9.183, 3.939, 12.19], [4.645, 6.595, 4.14], [5.252, 7.767, 0.46]], "Sb": [[7.317, 9.719, 10.171], [9.762, 7.669, 7.048], [4.199, 8.246, 12.67], [12.423, 9.976, 4.862], [9.512, 7.915, 13.058], [5.705, 6.226, 11.004], [11.781, 3.977, 13.446], [2.99, 10.501, 4.488], [13.817, 2.31, 2.243], [9.114, 6.956, 1.095], [14.601, 3.839, 14.68], [4.654, 0.302, 3.25], [4.814, 13.586, 9.626], [8.336, 1.095, 8.036], [7.14, 2.095, 12.515], [6.346, 13.805, 1.224], [14.593, 9.159, 11.731], [9.35, 4.537, 9.554], [0.61, 3.947, 7.12], [4.492, 8.67, 7.813], [10.174, 4.2, 1.039], [1.573, 3.538, 3.041], [1.254, 0.039, 9.606], [7.49, 1.726, 0.93], [2.572, 13.039, 3.041], [3.485, 1.892, 9.773], [0.393, 7.229, 3.433], [12.281, 4.805, 2.825], [7.371, 4.01, 5.863], [6.938, 8.078, 4.439], [13.447, 6.822, 1.092], [0.726, 1.879, 12.719], [7.659, 1.179, 5.031], [3.614, 2.287, 1.396], [1.895, 10.916, 7.202], [12.441, 6.641, 9.186], [2.833, 4.543, 8.847], [0.794, 11.306, 0.076], [4.675, 13.7, 6.713], [6.873, 3.089, 9.49], [0.245, 14.166, 1.206], [1.349, 5.311, 11.231]], "Te": [[13.879, 10.447, 7.639], [8.959, 13.041, 13.787], [8.598, 11.752, 8.749], [4.252, 1.856, 6.915], [3.488, 11.359, 0.869], [3.251, 6.797, 1.912], [8.326, 12.879, 3.231], [12.316, 12.574, 2.563], [6.721, 9.431, 1.878], [7.495, 9.913, 12.994], [12.094, 13.45, 10.17], [13.051, 6.752, 11.93], [0.301, 10.026, 3.186], [8.789, 5.822, 4.128], [10.787, 8.946, 9.369], [3.753, 5.34, 12.939], [11.697, 2.996, 5.623], [4.263, 14.34, 13.314], [1.119, 12.198, 12.059], [1.254, 8.4, 14.051], [2.817, 7.248, 5.926], [12.848, 7.177, 5.501], [6.822, 6.967, 7.562], [0.657, 14.734, 5.347], [12.277, 10.716, 13.352], [6.613, 5.453, 0.354], [5.523, 10.718, 6.151], [4.716, 10.93, 10.45], [9.555, 9.979, 5.519], [11.192, 13.864, 6.445], [13.248, 3.239, 10.361], [5.149, 4.023, 4.137], [1.952, 7.868, 10.164], [11.48, 8.685, 2.142]]}}, "run_times": ["melt and quench on a learned NEP in LAMMPS, and an anneal on PET-MAD-S 1.6, 6 runs (98 to 102 atoms): 697 to 1,164 s each on 4 vCPUs (AMD EPYC, Intel Xeon).", "r²SCAN+rVV10 relaxation in our DFT code, 6 runs (98 to 102 atoms): 64 to 154 s each on 8 vCPUs (AMD EPYC).", "r²SCAN optical spectrum and HSE06 levels in our DFT code, 6 runs (98 to 102 atoms): 111 to 191 s each on 16 vCPUs (AMD EPYC, Intel Xeon)."]}